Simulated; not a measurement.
{"formula": "InAsS3", "space_group": "Cmc2_1", "property": "spin–orbit splittings at the band edges", "method": {"name": "r²SCAN with spin–orbit coupling", "program": "dft", "known_error": "In our tests on 11 semiconductors with no atom heavier than tellurium, r²SCAN's split-off energies were typically 5% under the measured ones (in Carrier and Wei, arXiv:cond-mat/0403409), while its gaps are usually too narrow, and its spin splittings have had only one test against measurement (Sakano et al., arXiv:1205.3005)."}, "notes": ["The bands, and so the gap, were made self-consistent with spin–orbit coupling, with no atom moved.", "Coordinates of k are in the reciprocal axes of the conventional cell.", "The remaining notes are on the crystal's structure and ground state.", "The gap in r²SCAN+rVV10 is typically 20 to 30% too narrow, by our tests."], "structure": {"cell": {"a": 3.691, "b": 18.712, "c": 6.313}, "sites": [["In", "4a", 0, 0.164, 0], ["As", "4a", 0, 0.3546, 0.0009], ["S", "4a", 0, 0.0803, 0.3419], ["S", "4a", 0, 0.2505, 0.65], ["S", "4a", 0, 0.4136, 0.3225]], "relaxed_in": "r²SCAN+rVV10", "starting_structure": "a calculated one from the Alexandria database"}, "values": {"r²SCAN_gap_without_the_coupling_eV": 1.14, "r²SCAN_gap_with_the_coupling_eV": 1.12, "valence_top_at": "near k = (0.2, 1, 0)", "conduction_bottom_at": "near k = (0, 0.14, 0)", "valence_spin_splitting_meV": 9, "conduction_spin_splitting_meV": 15, "conduction_spin_splitting_coefficient_α_eV_Å": 0.19}, "ground_state": {"method": "r²SCAN+rVV10", "program": "dft", "energy_above_hull_meV_per_atom": 40, "magnetic_order": "none"}, "notes_on_the_results": {"notes": ["Without the coupling, neither edge is a threefold level that lies clear of the other bands, so no split-off energy is given.", "Spins at the valence edge: the band's two branches lie 8.8 meV apart. The edge is a valley away from the k-points at which time reversal makes them meet, so it has no Rashba coefficient.", "Spins at the conduction edge: the band's two branches lie 15 meV apart. The edge lies 0.045 Å⁻¹ from Γ, where time reversal makes them meet, and 5.2 meV lower than the band there. Near Γ they part by 2αk, with a linear coefficient α of 0.19 eV Å along [0 1 0], 0.08 along [1 0 0], and next to nothing at right angles to both. The spins turn the opposite way to k as k goes round the point, in Dresselhaus's pattern. Their component along any one axis makes up at most 85% of their squared length, with each direction of k weighted by its splitting squared."]}, "run_times": {"this_property": ["r²SCAN single point, 2 runs (10 atoms): 6 s (40 k-points) and 10 s (200 k-points) on 4 vCPUs (AMD EPYC).", "r²SCAN single point with band energies, 3 runs (10 atoms, 40 k-points): from 5 s (bands at 8 k-points) to 16 s (bands at 27 k-points) on 4 vCPUs (AMD EPYC), summing to 33 s.", "r²SCAN+SOC single point with band energies (10 atoms, 40 k-points, with a search for the band edges): 2.4 min on 16 vCPUs (AMD EPYC).", "Together these used 42 vCPU-minutes."]}}